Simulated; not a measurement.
{"formula": "Y2Ni2Al", "space_group": "Immm", "property": "plasma frequency and Fermi velocity", "method": {"name": "r²SCAN", "program": "The DFT code and BoltzTraP2 26.3.1", "known_error": "In our tests on 28 metals, its plasma frequencies missed the measured ones by 13% in the median and were mostly too high, most of all in the magnets Fe and FeSn, at 1.7 and 2.6 times the measured."}, "notes": ["BoltzTraP2 interpolated the bands from 372 irreducible k-points. The sums over the Fermi surface are at 300 K, without spin–orbit coupling. The plasma frequency is Drude's, unscreened. All electrons are taken to have one mean free path λ, which isn't calculated. Correlations that make electrons heavier are left out."], "caution": "The crystal's structure or ground state is in some doubt; see the notes after the results.", "structure": {"cell": {"a": 4.163, "b": 5.379, "c": 8.345}, "sites": [["Y", "4i", 0, 0, 0.298], ["Ni", "4g", 0, 0.2661, 0], ["Al", "2b", 0, 0.5, 0.5]], "relaxed_in": "r²SCAN", "starting_structure": "a calculated one from the Materials Project"}, "values": {"plasma_frequency_eV": 3.85, "rms_fermi_velocity_1e5_m_per_s": 4.34, "resistivity_times_mean_free_path_1e-16_ohm_m2": 15.3, "lowest_plasma_frequency_eV": 2.69, "highest_plasma_frequency_eV": 4.87, "resistivity_times_mean_free_path_along_best_axis_1e-16_ohm_m2": 11.0, "resistivity_times_mean_free_path_along_worst_axis_1e-16_ohm_m2": 26.7}, "ground_state": {"method": "r²SCAN", "program": "dft", "energy_above_hull_meV_per_atom": 0, "magnetic_order": "none"}, "notes_on_the_results": {"notes": ["The plasma frequency is 4.87 eV along a, 3.68 along c and 2.69 along b, with a root mean square of 3.85. On their own k-mesh, these sums have 0.56 states per eV and atom at the Fermi level.", "The resistivity times λ is 11.0 × 10⁻¹⁶ Ω m² along a, 14.9 along c and 26.7 along b, with a harmonic mean of 15.3.", "The remaining notes are on the crystal's structure and ground state.", "Learned potentials relaxed some other structures of this formula and put them higher, and DFT didn't calculate them, so one may still be lower."]}, "run_times": {"this_property": ["r²SCAN single point with band energies, 3 runs (5 atoms, 480 k-points): from 14 s (bands at 152 k-points) to 20 s (bands at 372 k-points) on 4 vCPUs (AMD EPYC), summing to 51 s.", "BoltzTraP2, band interpolation and Boltzmann transport, 2 runs (5 atoms, 4 bands): 3 s (152 irreducible k-points) and 4 s (372 irreducible k-points) on 4 vCPUs (AMD EPYC).", "Together these used 3.9 vCPU-minutes."]}}